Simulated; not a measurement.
{"material": "amorphous SiO₂/largely crystalline HfO₂ with an oxide layer of Pa, at 3.6×10¹⁴ cations/cm²", "family": "thinner and thicker dipole layers between amorphous silica and largely crystalline hafnia", "design": {"dopant": "Pa", "codopant": null, "share": 50, "cations": 4}, "added_cations_1e14_per_cm2": {"Pa": 3.63}, "method": "Learned potentials made this structure. NEP89 quenched the two films, and PET-MAD relaxed them, and then, with every mass set to 25 u, melted the middle of the stack at 5000 K, held it at 3200 K for 4.5 ps, cooled it to 1400 K in 9 ps and then to 100 K, and relaxed it. r²SCAN at 500 eV (PAW, Γ point, dipole correction) then relaxed it for up to 12 steps, towards 0.12 eV/Å. Atoms tagged 0 stayed where the potentials put them, and those tagged 2 moved as one body. The undoped stacks' and crystalline oxides' values were calculated beforehand in the DFT code, with the same PAW files. A threshold shift is the vacuum step of a blank, which is the same stack with a layer of HfO₂, less this stack's. The blank's layer has as many cations as this one. What HSE06 adds to the blank is taken from a blank with eight. No cell was tested for whether bonds still join the silica to the hafnia.", "check_against_measurements": "At this dose the method failed its check. With La, Al and Y, mean shifts from the blank were 0.165 V off, where predicting no shift gives 0.166, though the three came out in the measured order. From the stack with no layer, which wasn't the check's zero, they were 0.05 V off. The measured values were interpolated or scaled from other doses, and the other elements and quantities are unchecked at this one. No measured shift was compared for Pa.", "limits": "There is no silicon channel, gate metal or fixed charge, and the layer was put at the interface by hand. The potentials have no explicit long-range electrostatics. PET-MAD's energies favour large dipoles more than r²SCAN's do, so it probably exaggerates differences between layers. The slab's free faces can set its gap. The melt's height is fixed by an assumed volume for each oxide, which the added thickness mostly repeats.", "note": "This is one small glass. Its step scatters from glass to glass by 0.6 to 1.2 V, depending on the layer, so only the mean of many is a prediction. A state's shares are as the DFT code divides it among the atoms, and another division would give other shares.", "zero_of_the_shifts": "The blank only adds HfO₂ to HfO₂, which should shift nothing, yet its vacuum step lies 0.21 ± 0.05 V from that of the stack with no layer, for an unknown cause. So the zero of these shifts is unsure by about that much, and those from the blank were mostly more negative than the measured ones.", "threshold_shift_of_all_cells_V": {"mean": -0.233, "standard_error": 0.067, "cells": 126, "mean_from_the_stack_with_no_layer": -0.027}, "r2SCAN": {"vacuum_step_hafnia_less_silica_eV": -1.019, "slab_gap_eV": 3.069, "highest_filled_state_shares": {"O": 0.95, "Si": 0.0, "Hf": 0.04, "Pa": 0.01}, "lowest_empty_state_shares": {"O": 0.15, "Si": 0.0, "Hf": 0.03, "Pa": 0.81}, "threshold_shift_V": -0.58, "largest_force_left_eV_per_angstrom": 0.056, "dopants": {"Pa": {"effective_coordination_number": 5.43, "oxygen_bond_angstrom": 2.179, "share_of_its_oxygens_on_Si": 0.24, "share_of_its_oxygens_on_Hf": 0.71}}, "Si_O_Si_bridges": 43, "oxygens_on_one_Si": 10, "O_O_bonds": 0}, "structure_from_the_learned_potentials": {"cell_angstrom": [10.5, 10.5, 28.0], "elements": "O O Si O O Si O Si Si O O O Si O O O O O O O O O O Si O O O O O Si Si O Si Si O O O O Si O O O O Si Si O Si Si Si O O Si Si O Si O O O Si O O O Si O Si O O Si O O O Si O O Hf O O O Hf O Hf O O O O O O Hf O O Hf O O O O O Hf O Hf O Hf O Hf O Hf Hf O Hf Hf Hf O Hf O O Hf O O Hf O Hf O Hf O O O O O O O O Hf Hf O Hf O O O O Hf O Hf O O O O O O Pa O O Pa O Pa O O Pa O O", "tags": "10111001000001111011110001100110010111100010001010000010110100100001101012122121121112211211112112221122221222212121212211221221111211122221121211111111111111", "positions_angstrom": [[6.964, 7.978, 11.437], [4.267, 9.809, 8.648], [2.186, 1.079, 11.184], [0.24, 2.847, 13.428], [0.533, 1.569, 11.186], [1.011, 0.326, 6.6], [6.202, 9.382, 6.727], [7.238, 0.979, 12.598], [4.406, 6.244, 7.069], [1.91, 1.123, 5.499], [3.037, 5.492, 7.46], [6.726, 3.792, 5.04], [10.164, 8.204, 6.488], [1.151, 6.457, 9.816], [5.309, 6.192, 17.346], [1.97, 10.006, 10.541], [8.779, 3.125, 11.435], [7.624, 4.59, 7.458], [6.501, 10.079, 12.934], [0.82, 9.312, 13.385], [3.512, 3.723, 13.541], [3.064, 1.444, 9.844], [8.337, 10.475, 7.718], [10.288, 6.881, 9.029], [7.386, 8.302, 8.766], [1.728, 3.933, 9.12], [9.065, 9.379, 10.724], [5.408, 3.419, 7.321], [9.9, 5.67, 8.023], [6.864, 8.518, 12.993], [8.44, 6.655, 14.493], [10.489, 1.35, 7.306], [3.357, 1.663, 6.026], [1.584, 4.972, 10.336], [8.288, 2.269, 6.386], [0.456, 4.351, 11.284], [2.994, 4.909, 11.088], [2.197, 5.975, 13.329], [8.068, 8.177, 10.262], [9.252, 4.658, 5.536], [2.946, 2.609, 7.307], [0.332, 9.541, 5.875], [6.638, 2.135, 13.536], [2.288, 4.052, 7.635], [7.985, 3.82, 6.068], [8.599, 2.178, 9.022], [7.722, 2.643, 10.298], [4.647, 9.438, 7.107], [2.834, 10.45, 9.14], [0.233, 6.815, 5.853], [1.908, 10.267, 7.825], [6.268, 4.406, 8.311], [8.918, 1.454, 7.624], [4.84, 5.424, 5.703], [3.362, 5.098, 12.652], [10.433, 8.205, 8.102], [8.283, 8.152, 13.748], [6.639, 3.754, 9.754], [7.622, 9.087, 7.381], [9.091, 6.925, 10.116], [4.16, 0.255, 6.254], [5.475, 5.844, 8.278], [10.329, 3.02, 11.909], [4.175, 7.852, 6.86], [10.364, 5.351, 6.491], [8.543, 8.26, 6.328], [1.026, 4.237, 6.634], [5.689, 6.166, 13.808], [4.835, 5.762, 12.51], [4.233, 2.712, 5.11], [6.969, 1.4, 11.029], [5.255, 3.833, 5.725], [0.31, 0.697, 19.331], [6.655, 0.777, 22.9], [6.846, 2.536, 18.815], [6.658, 4.277, 22.91], [1.403, 0.775, 22.901], [7.941, 7.594, 18.738], [2.699, 9.518, 22.532], [5.097, 5.3, 15.025], [6.611, 6.001, 18.851], [9.425, 2.525, 21.141], [2.947, 9.766, 16.901], [5.699, 4.222, 19.389], [2.764, 2.342, 16.998], [9.096, 7.777, 22.953], [6.703, 6.024, 20.948], [9.493, 7.877, 17.396], [5.519, 0.852, 19.186], [6.7, 9.527, 20.943], [9.458, 0.756, 17.822], [8.003, 4.546, 18.333], [8.043, 0.74, 19.244], [2.61, 7.556, 15.578], [6.704, 2.534, 20.946], [1.238, 4.26, 15.56], [10.245, 10.194, 12.058], [1.451, 6.021, 20.948], [2.702, 2.521, 22.534], [6.655, 7.778, 22.902], [6.883, 9.499, 18.787], [0.382, 9.629, 17.275], [7.951, 9.524, 22.527], [4.171, 9.52, 21.141], [0.037, 0.775, 21.427], [7.952, 2.523, 22.531], [5.517, 9.642, 17.219], [7.952, 6.024, 22.534], [2.7, 6.019, 22.536], [0.037, 7.774, 21.428], [3.845, 7.771, 22.958], [4.197, 0.967, 17.421], [3.85, 4.27, 22.96], [0.157, 5.993, 17.227], [5.286, 7.772, 21.431], [8.348, 9.614, 17.28], [4.174, 6.022, 21.148], [1.709, 2.7, 18.725], [1.403, 7.771, 22.904], [0.04, 4.274, 21.431], [5.593, 2.535, 17.209], [1.711, 9.594, 18.828], [9.096, 0.772, 22.952], [9.423, 9.525, 21.135], [2.686, 4.465, 18.638], [3.844, 0.766, 22.954], [1.454, 2.531, 20.947], [0.206, 7.846, 19.224], [0.24, 4.265, 19.335], [8.189, 2.201, 17.22], [1.364, 9.303, 15.353], [5.291, 4.274, 21.435], [0.153, 2.477, 17.376], [1.101, 6.135, 14.946], [2.833, 0.81, 18.989], [4.176, 2.524, 21.147], [1.45, 9.522, 20.944], [9.099, 4.272, 22.954], [5.285, 0.772, 21.428], [9.764, 5.763, 14.244], [1.424, 5.909, 18.873], [1.407, 4.274, 22.909], [2.699, 7.684, 18.58], [9.424, 6.024, 21.144], [5.476, 7.881, 19.284], [2.647, 1.246, 12.669], [8.212, 6.725, 16.115], [9.329, 4.122, 16.714], [7.265, 5.839, 13.668], [1.039, 0.79, 15.239], [5.704, 3.174, 15.105], [8.819, 0.694, 12.887], [4.244, 7.868, 17.061], [0.001, 7.9, 15.521], [7.701, 3.938, 15.46], [2.106, 2.408, 14.652], [5.664, 7.816, 13.885], [4.306, 1.554, 15.224]]}, "structure_after_r2SCAN": {"cell_angstrom": [10.5, 10.5, 28.0], "elements": "O O Si O O Si O Si Si O O O Si O O O O O O O O O O Si O O O O O Si Si O Si Si O O O O Si O O O O Si Si O Si Si Si O O Si Si O Si O O O Si O O O Si O Si O O Si O O O Si O O Hf O O O Hf O Hf O O O O O O Hf O O Hf O O O O O Hf O Hf O Hf O Hf O Hf Hf O Hf Hf Hf O Hf O O Hf O O Hf O Hf O Hf O O O O O O O O Hf Hf O Hf O O O O Hf O Hf O O O O O O Pa O O Pa O Pa O O Pa O O", "tags": "10111001000001111011110001100110010111100010001010000010110100100001101012122121121112211211112112221122221222212121212211221221111211122221121211111111111111", "positions_angstrom": [[6.999, 8.192, 11.391], [4.267, 9.809, 8.648], [2.24, 1.318, 11.079], [0.248, 3.017, 13.389], [0.59, 1.786, 11.076], [1.011, 0.326, 6.6], [6.202, 9.382, 6.727], [7.393, 1.104, 12.552], [4.406, 6.244, 7.069], [1.91, 1.123, 5.499], [3.037, 5.492, 7.46], [6.726, 3.792, 5.04], [10.164, 8.204, 6.488], [1.198, 6.526, 9.761], [5.318, 6.58, 17.055], [1.938, 10.194, 10.527], [8.826, 3.277, 11.359], [7.624, 4.59, 7.458], [6.571, 10.281, 12.961], [0.949, 9.455, 13.174], [3.69, 3.946, 13.437], [3.15, 1.521, 9.731], [8.337, 10.475, 7.718], [10.288, 6.881, 9.029], [7.386, 8.302, 8.766], [1.727, 3.954, 9.124], [9.17, 9.438, 10.57], [5.408, 3.419, 7.321], [9.9, 5.67, 8.023], [6.936, 8.73, 12.936], [8.542, 6.864, 14.294], [10.489, 1.35, 7.306], [3.357, 1.663, 6.026], [1.647, 5.056, 10.296], [8.288, 2.269, 6.386], [0.527, 4.515, 11.294], [3.094, 4.995, 10.976], [2.342, 6.208, 13.152], [8.121, 8.242, 10.227], [9.252, 4.658, 5.536], [2.946, 2.609, 7.307], [0.332, 9.541, 5.875], [6.896, 2.302, 13.491], [2.288, 4.052, 7.635], [7.985, 3.82, 6.068], [8.599, 2.178, 9.022], [7.755, 2.722, 10.276], [4.647, 9.438, 7.107], [2.854, 10.507, 9.117], [0.233, 6.815, 5.853], [1.908, 10.267, 7.825], [6.268, 4.406, 8.311], [8.918, 1.454, 7.624], [4.84, 5.424, 5.703], [3.498, 5.291, 12.516], [10.433, 8.205, 8.102], [8.374, 8.385, 13.64], [6.644, 3.804, 9.76], [7.622, 9.087, 7.381], [9.104, 6.948, 10.13], [4.16, 0.255, 6.254], [5.475, 5.844, 8.278], [10.362, 3.174, 11.864], [4.175, 7.852, 6.86], [10.364, 5.351, 6.491], [8.543, 8.26, 6.328], [1.026, 4.237, 6.634], [5.811, 6.38, 13.628], [4.945, 5.998, 12.33], [4.233, 2.712, 5.11], [7.013, 1.488, 11.009], [5.255, 3.833, 5.725], [0.261, 1.073, 19.056], [6.573, 1.146, 22.632], [6.822, 2.931, 18.588], [6.576, 4.645, 22.642], [1.322, 1.144, 22.633], [7.895, 7.951, 18.465], [2.617, 9.886, 22.264], [5.277, 5.473, 14.83], [6.578, 6.347, 18.587], [9.343, 2.894, 20.873], [2.961, 10.082, 16.732], [5.631, 4.597, 19.123], [2.746, 2.653, 16.758], [9.014, 8.146, 22.685], [6.621, 6.392, 20.68], [9.502, 8.207, 17.16], [5.481, 1.231, 18.954], [6.618, 9.896, 20.675], [9.423, 1.096, 17.547], [7.958, 4.904, 18.122], [8.009, 1.082, 18.975], [2.655, 7.866, 15.376], [6.622, 2.902, 20.678], [1.376, 4.601, 15.366], [10.403, 10.295, 11.818], [1.37, 6.39, 20.68], [2.62, 2.89, 22.266], [6.574, 8.147, 22.634], [6.881, 9.86, 18.534], [0.37, 9.965, 17.03], [7.869, 9.892, 22.259], [4.09, 9.888, 20.873], [-0.044, 1.144, 21.159], [7.87, 2.892, 22.263], [5.529, 10.03, 16.988], [7.87, 6.393, 22.265], [2.618, 6.388, 22.268], [-0.045, 8.143, 21.159], [3.763, 8.14, 22.69], [4.208, 1.3, 17.222], [3.768, 4.638, 22.692], [0.226, 6.341, 16.966], [5.204, 8.14, 21.162], [8.344, 9.943, 17.018], [4.092, 6.39, 20.88], [1.65, 3.021, 18.476], [1.321, 8.14, 22.635], [-0.042, 4.643, 21.163], [5.573, 2.896, 17.001], [1.671, 9.943, 18.592], [9.014, 1.14, 22.684], [9.341, 9.894, 20.867], [2.646, 4.768, 18.433], [3.762, 1.135, 22.686], [1.372, 2.9, 20.679], [0.146, 8.19, 18.964], [0.161, 4.603, 19.013], [8.188, 2.601, 17.034], [1.41, 9.569, 15.152], [5.209, 4.642, 21.167], [0.152, 2.79, 17.042], [1.195, 6.442, 14.738], [2.789, 1.159, 18.764], [4.094, 2.892, 20.879], [1.368, 9.891, 20.676], [9.017, 4.641, 22.686], [5.203, 1.14, 21.16], [9.877, 6.003, 14.036], [1.422, 6.247, 18.625], [1.325, 4.642, 22.641], [2.65, 8.018, 18.355], [9.342, 6.393, 20.876], [5.408, 8.252, 18.994], [2.721, 1.579, 12.534], [8.306, 6.891, 15.92], [9.345, 4.485, 16.539], [7.382, 6.086, 13.414], [1.166, 1.029, 14.996], [5.817, 3.382, 14.908], [8.978, 0.776, 12.708], [4.251, 8.251, 16.892], [0.015, 8.203, 15.303], [7.804, 4.234, 15.223], [2.156, 2.718, 14.549], [5.743, 8.009, 13.817], [4.381, 1.818, 15.063]]}, "run_times": ["melt and quench of 2 cells with the learned potential PET-MAD, 64 runs (158 atoms): 2,570 to 5,644 s each on 4 vCPUs (AMD EPYC, Intel Xeon).", "r²SCAN relaxation, 128 runs (158 atoms): 248 to 4,506 s each on 16 vCPUs (AMD EPYC, Intel Xeon).", "HSE06 single point, 4 runs (158 atoms): 393 to 903 s each on 16 vCPUs (AMD EPYC, Intel Xeon)."]}